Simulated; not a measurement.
{"formula": "Cs3Sm2AcTe6", "space_group": "C2/m", "property": "effective masses", "method": {"name": "r²SCAN+rVV10 without spin–orbit coupling or phonons, as the bare bands' conductivity masses, averaged over each edge's carriers at 300 K", "program": "Our DFT code and BoltzTraP2 26.3.1", "known_error": "We have no test with 4f electrons in the core, and in our tests against HSE06 with spin–orbit coupling, r²SCAN's mean masses were 8% off for the electrons of 12 semiconductors and 13% off for the holes of nine, which were mostly too light."}, "notes": ["A carrier's mass is the harmonic mean over directions.", "The distance to the next band is the least at one k-point, among the states within 0.1 eV of the edge.", "Spin–orbit coupling on its heavy atoms can change the masses markedly.", "Real 4f levels, which are left out, can lie within the gap, and then take the place of a band edge.", "Coordinates of k are in the reciprocal axes of the conventional cell.", "The remaining notes are on the crystal's structure and ground state.", "Sm is calculated as trivalent, with its 4f electrons held in the core, so their moment and levels are left out. Its PAW file is pslibrary's, regenerated with an added f projector that was set by agreement with VASP.", "Sm's empty 4f level may really lie below the conduction band, and narrow the gap.", "The gap in r²SCAN+rVV10 is typically 20 to 30% too narrow, by our tests.", "With spin–orbit coupling a gap in r²SCAN+rVV10 is usually too narrow, so it needn't be nearer the real one than the gap without.", "The ground state's values with spin–orbit coupling are our DFT code's without it, plus the changes that VASP finds in r²SCAN, since our DFT code can't add it with our PAW files that hold 4f electrons in the core."], "caution": "The crystal's structure or ground state is in some doubt; see the notes after the results.", "structure": {"cell": {"a": 8.092, "b": 14.015, "c": 9.277, "beta": 106.93}, "sites": [["Cs", "2a", 0, 0, 0], ["Cs", "4g", 0, 0.3378, 0], ["Sm", "4h", 0, 0.1672, 0.5], ["Ac", "2d", 0, 0.5, 0.5], ["Te", "4i", 0.2176, 0, 0.6964], ["Te", "8j", 0.2402, 0.3261, 0.6986]], "relaxed_in": "r²SCAN+rVV10", "starting_structure": "a calculated one from the Alexandria database"}, "values": {"electron_mass_mₑ": 0.49, "electron_masses_by_direction_mₑ": {"at 5° from the normal to the ab plane": 0.64, "across that direction": 0.44}, "electron_density_of_states_mass_mₑ": 1.2, "effective_density_of_conduction_states_at_300_K_per_cm3": 3.2e+19, "conduction_bottom_at": "zone-boundary point k = (0, 1, 0)", "distance_to_the_next_conduction_band_eV": 0.27, "hole_mass_mₑ": 0.68, "hole_masses_by_direction_mₑ": {"along a": 0.49, "along b": 0.5, "normal to the ab plane": 2.7}, "hole_density_of_states_mass_mₑ": 1.2, "effective_density_of_valence_states_at_300_K_per_cm3": 3.4e+19, "valence_top_at": "Γ", "distance_to_the_next_valence_band_eV": 0.0}, "ground_state": {"method": "r²SCAN+rVV10", "program": "our DFT code", "energy_above_hull_meV_per_atom": 6, "magnetic_order_without_4f_moments": "none"}, "notes_on_the_results": {"notes": ["Two bands meet at the valence top, to within 5 meV.", "The remaining notes are on the crystal's structure and ground state.", "The ground state's band edges weren't searched for again with spin–orbit coupling, so its gap with that may be too wide."]}, "run_times": {"this_property": ["Our DFT code, r²SCAN+rVV10 single point with band energies, 6 runs (12 atoms, 3×3×3 k-mesh): from 32 s (bands at 33 k-points) to 90 s (bands at 320 k-points) on 16 vCPUs (Intel Xeon), summing to 7.3 min.", "BoltzTraP2, band interpolation and Boltzmann transport (12 atoms, 6 bands, 739 irreducible k-points): 21 s on 4 vCPUs (AMD EPYC).", "Together these used 2.0 vCPU-hours."]}}